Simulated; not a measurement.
{"formula": "C7H10O4S2", "space_group": "Cc", "property": "effective masses", "method": {"name": "r²SCAN+rVV10 without spin–orbit coupling or phonons, as the bare bands' conductivity masses, averaged over each edge's carriers at 300 K", "program": "The DFT code and BoltzTraP2 26.3.1"}, "notes": ["A carrier's mass is the harmonic mean over directions.", "The distance to the next band is the least at one k-point, among the states within 0.1 eV of the edge.", "A density-of-states mass gives the effective density of states at 300 K, and can lie under the conductivity mass where a band isn't parabolic.", "Values are capped at 50 mₑ. A heavier mass is only rough, and the interpolation's noise can make it far too light.", "Coordinates of k are in the reciprocal axes of the conventional cell.", "The remaining notes are on the crystal's structure and ground state.", "In a crystal of molecules, the gap in r²SCAN+rVV10 was typically 35 to 45% narrower than by G₀W₀ in our tests."], "structure": {"cell": {"a": 13.131, "b": 7.3, "c": 9.786, "beta": 100.77}, "sites": [["C", "4a", 0, 0.0284, 0], ["C", "4a", 0.06, 0.1191, 0.5882], ["C", "4a", 0.1467, 0.3877, 0.2148], ["C", "4a", 0.2742, 0.3976, 0.0758], ["C", "4a", 0.303, 0.1118, 0.9484], ["C", "4a", 0.3549, 0.2837, 0.0213], ["C", "4a", 0.362, 0.0621, 0.4597], ["H", "4a", 0.0474, 0.1031, 0.9382], ["H", "4a", 0.1022, 0.2081, 0.5287], ["H", "4a", 0.0822, 0.418, 0.1306], ["H", "4a", 0.1141, 0.0615, 0.6758], ["H", "4a", 0.1228, 0.2918, 0.2873], ["H", "4a", 0.1761, 0.5143, 0.2665], ["H", "4a", 0.32, 0.1641, 0.3902], ["H", "4a", 0.3741, 0.1118, 0.5673], ["H", "4a", 0.4387, 0.036, 0.4352], ["H", "4a", 0.4622, 0.378, 0.5619], ["O", "4a", 0.2154, 0.13, 0.8825], ["O", "4a", 0.2276, 0.2965, 0.1588], ["O", "4a", 0.2566, 0.4425, 0.5488], ["O", "4a", 0.4503, 0.2812, 0.8], ["S", "4a", 0.3983, 0.4178, 0.8773], ["S", "4a", 0.4657, 0.2471, 0.1613]], "relaxed_in": "r²SCAN+rVV10", "starting_structure": "a measured one from the Crystallography Open Database"}, "values": {"electron_mass_mₑ": 5.8, "electron_masses_by_direction_mₑ": {"along a": 3.0, "along b": 6.6, "normal to the ab plane": 25}, "electron_density_of_states_mass_mₑ": 5.3, "effective_density_of_conduction_states_at_300_K_per_cm3": 3e+20, "conduction_bottom_at": "zone-boundary point k = (1, 0, 0)", "distance_to_the_next_conduction_band_eV": 0.0, "hole_mass_mₑ": 18, "hole_masses_by_direction_mₑ": {"at 2° from the normal to the ab plane": 13, "along b": 14, "at 2° from a": "over 50"}, "hole_density_of_states_mass_mₑ": 14, "effective_density_of_valence_states_at_300_K_per_cm3": 1.3e+21, "valence_top_at": "zone-boundary point k = (0.5, 0.5, 0)", "distance_to_the_next_valence_band_eV": 0.0}, "ground_state": {"method": "r²SCAN+rVV10", "program": "dft", "energy_above_hull_meV_per_atom": 241, "magnetic_order": "none"}, "notes_on_the_results": {"notes": ["Holes, whose edge lies at the zone-boundary point k = (0.5, 0.5, 0): 13.1 mₑ at 2° from the normal to the ab plane, 14.0 along b and 55 at 2° from a, with a harmonic mean of 18.1. Their density-of-states mass, with all bands and valleys, is 14.2 mₑ. At the edge's own wavevector, the next band lies 0.12 eV lower. Among the states within 0.1 eV of the edge, that vertical distance falls to zero.", "The remaining notes are on the crystal's structure and ground state.", "Its volume ends 6% smaller than in the measured structure from which it began. The calculation leaves out thermal and zero-point expansion."], "on_the_method": {"known_error": "We have no test on crystals of molecules or on bands as narrow as its electrons' and holes', whose masses depend strongly on the functional, and whose real carriers often hop as small polarons."}}, "run_times": {"this_property": ["r²SCAN+rVV10 single point with band energies, 6 runs (46 atoms, 30 k-points): from 8 s (bands at 1 k-point) to 1.7 min (bands at 320 k-points) on 16 vCPUs (AMD EPYC), summing to 5.2 min.", "BoltzTraP2, band interpolation and Boltzmann transport (46 atoms, 6 bands, 283 irreducible k-points): 3 s on 4 vCPUs (Intel Xeon).", "Together these used 83 vCPU-minutes."]}}